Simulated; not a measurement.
{"formula": "KPt3AlO8", "space_group": "Cm", "property": "spin–orbit splittings at the band edges", "method": {"name": "r²SCAN with spin–orbit coupling", "program": "dft", "known_error": "In our tests on 11 semiconductors with no atom heavier than tellurium, r²SCAN's split-off energies were typically 5% under the measured ones (in Carrier and Wei, arXiv:cond-mat/0403409), while its gaps are usually too narrow, and its spin splittings have had only one test against measurement (Sakano et al., arXiv:1205.3005)."}, "notes": ["The bands, and so the gap, were made self-consistent with spin–orbit coupling, with no atom moved.", "Coordinates of k are in the reciprocal axes of the conventional cell.", "The remaining notes are on the crystal's structure and ground state.", "In our tests on compounds of Rh, Ir, Pd, Pt or Au with oxygen or a halogen, the gap in r²SCAN was typically 30 to 50% narrower than HSE06's, which may itself be too wide."], "caution": "The crystal's structure or ground state is in some doubt; see the notes after the results.", "values": {"r²SCAN_gap_without_the_coupling_eV": 1.66, "r²SCAN_gap_with_the_coupling_eV": 1.65, "valence_top_at": "near k = (0.83, 0, −0.75)", "conduction_bottom_at": "near k = (0.01, 0.39, −0.5)", "valence_spin_splitting_meV": 34, "conduction_spin_splitting_meV": 88}, "structure": {"cell": {"a": 14.327, "b": 3.071, "c": 9.577, "beta": 133.84}, "sites": [["K", "2a", 0, 0, 0], ["Pt", "2a", 0.1302, 0, 0.8], ["Pt", "2a", 0.6599, 0, 0.4978], ["Pt", "2a", 0.8476, 0, 0.1728], ["Al", "2a", 0.3324, 0, 0.482], ["O", "2a", 0.0383, 0, 0.3371], ["O", "2a", 0.2871, 0, 0.635], ["O", "2a", 0.3451, 0, 0.3019], ["O", "2a", 0.332, 0, 0.0163], ["O", "2a", 0.6505, 0, 0.9602], ["O", "2a", 0.6095, 0, 0.6492], ["O", "2a", 0.709, 0, 0.3484], ["O", "2a", 0.94, 0, 0.621]], "relaxed_in": "r²SCAN", "starting_structure": "a guess, made by putting other elements into another crystal's structure, and relaxing or resizing it with learned potentials"}, "ground_state": {"method": "r²SCAN", "program": "dft", "energy_above_hull_meV_per_atom": 0, "magnetic_order": "none"}, "notes_on_the_results": {"notes": ["Without the coupling, neither edge is a threefold level that lies clear of the other bands, so no split-off energy is given.", "Spins at the valence edge: the band's two branches lie 34 meV apart. The edge lies 0.173 Å⁻¹ from the zone-boundary point k = (1, 0, 0), where time reversal makes them meet, and 21 meV higher than the band there. The mean of the two branches is higher at the edge too, and without the coupling the edge already lies 0.11 Å⁻¹ from that point. So it has been moved by something besides the splitting, and no linear coefficient describes it. Close to that point the band's branches part by 2αk, with α of 0.13 eV Å along [0 1 0], 0.11 roughly along [0 0 1], and next to nothing at right angles to both, which doesn't count as the edge's.", "Spins at the conduction edge: the band's two branches lie 88 meV apart, with their spins roughly along [0 0 1]. The edge is a valley away from the k-points at which time reversal makes them meet, so it has no linear coefficient. Of such points the band comes nearest to the edge at the zone-boundary point k = (0.5, 0.5, −0.5), 75 meV higher, near which its branches part by 2αk, with α of 0.23 eV Å roughly along [1 −3 2] and 0.10 across it.", "The remaining notes are on the crystal's structure and ground state.", "The crystal's relaxation moved far from the starting structure."]}, "run_times": {"this_property": ["r²SCAN+SOC single point with band energies (13 atoms, 81 k-points, with a search for the band edges over many further k-points): 15 s on 16 vCPUs (AMD EPYC)."]}}